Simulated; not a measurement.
{"title": "an adsorbed NbF₃ taking F from the terrace, and leaving as NbF₄, on Nb(110) with 4 F on the cell's terrace", "sort": "a metal adatom's uptake of a ligand, and its desorption", "process": "chemical etching, by neutral molecules or atoms in a vacuum, with no ions, light or solvent", "equation": "*NbF₃ + *F → NbF₄(g)", "notation": "A star marks an atom or group that is bound to the metal, and (g) one molecule in the gas. The adatom is written with every ligand that touches it, whether or not that also touches the terrace.", "surface": "Nb(110), with one Nb adatom as *NbF₃, and 4 further F on the terrace in each cell (3.3 per nm²). A learned potential relaxed 240 arrangements, and DFT 3 of the lowest that have just those ligands on the adatom, a further F near it and a whole terrace. The lowest that kept those ligands and the terrace in DFT began the search for paths. But the energies count from a form that r²SCAN+rVV10 puts about 0.16 eV lower. It came from a later check, which compared the minima that DFT had already met with any new ones that a learned potential proposed and DFT relaxed, with the further F at any distance. Another may be lower still.", "series": [{"series": "A metal's adatom takes a ligand from the terrace and desorbs (the element that it takes: F; the atoms of that element that it already has: 3; its other ligands, which are O atoms: 0; the atoms of that element on the cell's terrace: 4)", "what_changes": "the metal and its face", "here": "Nb on Nb(110)"}, {"series": "A metal's adatom takes a ligand from the terrace and desorbs (the metal and its face: Nb on Nb(110); the atoms of that element that it already has: 3; its other ligands, which are O atoms: 0; the atoms of that element on the cell's terrace: 4)", "what_changes": "the element that it takes", "here": "F"}, {"series": "A metal's adatom takes a ligand from the terrace and desorbs (the metal and its face: Nb on Nb(110); the element that it takes: F; its other ligands, which are O atoms: 0; the atoms of that element on the cell's terrace: 4)", "what_changes": "the atoms of that element that it already has", "here": 3}, {"series": "A metal's adatom takes a ligand from the terrace and desorbs (the metal and its face: Nb on Nb(110); the element that it takes: F; the atoms of that element that it already has: 3; its other ligands, which are O atoms: 0)", "what_changes": "the atoms of that element on the cell's terrace", "here": 4}], "method": {"slab": "The slab was cut from the bulk crystal, with 4 atomic layers. The lowest 2 are held at the bulk's places. For this record DFT relaxed all but the 32 held atoms of the slab's 72 (Nb₆₅F₇), in a periodic cell of 11.41 by 11.41 Å at 109° (1.23 nm²) that is 22.5 Å high.", "dft": "Plane-wave PAW DFT, with a cutoff of 570 eV (around which the plane waves fade out), a 3×3 mesh of k-points centred on Γ, Gaussian smearing of 0.2 eV and a dipole correction. Each gas is one molecule in a box, at the same cutoff. Structures were converged on r²SCAN+rVV10's own forces, to 0.03 eV/Å unless a doubt says otherwise, by our optimiser, in which a learned potential only chooses the next point. Each energy is then a single point with a search for lower electronic states, magnetic ones included. The values in rev-vdW-DF2 and RPBE are such single points on r²SCAN+rVV10's structures, and not those methods' own minima or saddles. RPBE has no dispersion term, so can put a state that dispersion binds, as it does a large adsorbed molecule, far too high.", "search": "Paths were searched with the potential PET-MAD (PET-MAD-S 1.6, learned from r²SCAN without spin), with D3(BJ) added. From 2 choices of reacting atoms it relaxed 393 poses with the bonds half made, tried to climb from 30 of them to saddles, and drove the bonds from 40 other starts, and found 14 paths, repeats included. The choices were of these sorts: with F pulled along the terrace; with F pulled off the terrace. 6 of the lowest paths were then tried in DFT. Each saddle has a negative curvature in DFT, and was followed down on both sides. A lower path, or another reaction altogether, may exist. Beside those counts, a second search from 57 new starts, with another learned potential, offered DFT two further paths. A further search with the first potential set a terrace's F down all around the group, and pulled it in from 8 places where it came to rest. That gave no path, or none that looked clearly better, for DFT to follow. The path from those searches leaves out a move of over 1 Å on the terrace. So a learned potential tried 265 hops, turns and uptakes, in search of a whole route, with any minima that the terrace's symmetry or an exchange of like atoms relates taken as one. DFT sized 1 route, by a few steps of relaxation at new minima, and across the proposed modes of new saddles. The record gives the best that DFT then followed, with each saddle converged and followed down on both sides. Not every saddle's vibrations were calculated, and at those without, only a few directions were tested for a second negative curvature.", "zero_point_terms": "They are harmonic, from the vibrations of 9 atoms at and around the reacting bonds, with all the others held.", "warnings": "The optimiser's points go through the program's interface for dynamics, which can warn of a trajectory's energy whenever the search jumps to an unrelated structure. A real change of electronic state at a given structure shows against its single point, and is then listed as a doubt."}, "known_errors": ["This sort of step hasn't been checked against measurements. In a related check of 14 measured bonds of H, O, Cl and I atoms to metals, r²SCAN+rVV10 overbound by a mean 12% (28% in the four with a halogen), where RPBE erred by 5%.", "In 25 such steps whose site and path were searched again, from other seeds and harder, the barrier moved by a mean 0.09 eV (16%). It fell by 0.1 to 0.2 eV in four, and rose by 0.1 to 0.5 eV in six. ", "Energies are electronic ones, extrapolated to no smearing, with no zero-point, thermal or entropy terms and no spin–orbit coupling. They hold for this slab and coverage, and the slab's size wasn't varied for this case.", "The adatom stands for one that a step edge, an ion or earlier etching has supplied, and the cost of making it isn't included. Real metals often etch through a thicker reacted layer, or as dimers and trimers, which weren't calculated."], "doubts": ["The leaving molecule has an open shell, for which semilocal DFT without spin–orbit coupling is less sure. That bears only on the energies to the gas.", "Some of these results are doubtful; see the notes after them."], "reacting_bonds": {"mechanism_searched": "The adatom binds one more F, which may also stay bound to the terrace. The path ends at the adsorbed NbF₄, if that has a minimum, and the desorption is then given only as an energy.", "bonds_to_form": ["Nb65–F69"], "bonds_free_to_break_or_stay": ["Nb49–F69", "Nb61–F69", "Nb64–F69"]}, "outcome": "Two saddles were found on the path. The step's largest rise is from the surface before the step to the products apart. The barrier's saddle is that of the approach across the terrace, with the new bond's atoms still 4.0 Å apart. The new bond forms over another saddle than the barrier's, which r²SCAN+rVV10 puts at +0.43 eV from the surface before the step. At the path's end the new ligand is on 1 terrace atom.", "values": [{"quantity": "barrier", "definition": "The energy of saddle 1 less that of the surface before the step. It's the path's largest rise from a minimum to a later saddle. Each method takes its own largest such value, among the sound states that it calculated, so in RPBE it's from the surface before the step to saddle 2.", "eV": {"r²SCAN+rVV10": 0.5, "rev-vdW-DF2": 0.39, "RPBE": 0.4}, "agreement": "The slab's 2 methods with dispersion span 0.11 eV, or 22% of r²SCAN+rVV10's value.", "zero_point_term_to_add_eV": {"r²SCAN+rVV10": -0.01}}, {"quantity": "reverse barrier", "definition": "The energy of saddle 1 less that of the path's end. It's the largest such rise on the way back from the path's end, from a minimum that has the new bond, and before any clearly lower one that lacks it. Each method takes its own largest such value, among the sound states that it calculated, so in RPBE it's from the path's end to saddle 2.", "eV": {"r²SCAN+rVV10": 0.44, "rev-vdW-DF2": 0.45, "RPBE": 0.5}, "agreement": "The slab's 2 methods with dispersion span 0.01 eV, or 2% of r²SCAN+rVV10's value.", "zero_point_term_to_add_eV": {"r²SCAN+rVV10": -0.02}}, {"quantity": "largest rise", "definition": "Each method's own largest rise from one state to a later one, between the reactants and the products, among the states that it calculated. In r²SCAN+rVV10 it's from the surface before the step to the products apart.", "eV": {"r²SCAN+rVV10": 3.92, "rev-vdW-DF2": 3.43, "RPBE": 2.02}, "agreement": "The slab's 2 methods with dispersion span 0.49 eV, or 12% of r²SCAN+rVV10's value.", "zero_point_term_to_add_eV": {"r²SCAN+rVV10": -0.03}}, {"quantity": "reaction energy", "definition": "The energy of the products apart less that of the surface before the step. It's negative where the step releases energy. The surface after is the lowest of 3 relaxed forms.", "eV": {"r²SCAN+rVV10": 3.92, "rev-vdW-DF2": 3.37, "RPBE": 1.92}, "agreement": "The slab's 2 methods with dispersion agree on the sign, and span 0.55 eV, or 14% of r²SCAN+rVV10's value. RPBE, without dispersion, has the same sign as r²SCAN+rVV10.", "zero_point_term_to_add_eV": {"r²SCAN+rVV10": -0.03}}, {"quantity": "reaction energy before anything leaves", "definition": "The energy of the path's end less that of the surface before the step. The path's end may not be the adsorbed product's lowest form.", "eV": {"r²SCAN+rVV10": 0.05, "rev-vdW-DF2": -0.06, "RPBE": -0.1}, "agreement": "The slab's 2 methods with dispersion disagree on the sign, and span 0.11 eV. RPBE, without dispersion, has the opposite sign to r²SCAN+rVV10.", "zero_point_term_to_add_eV": {"r²SCAN+rVV10": 0.01}}, {"quantity": "desorption energy of what leaves", "definition": "The energy of the products apart less that of the path's end. It includes the surface's relaxation afterwards, and no barrier to it was searched for. The path's end may not be the adsorbed product's lowest form.", "eV": {"r²SCAN+rVV10": 3.87, "rev-vdW-DF2": 3.43, "RPBE": 2.02}, "agreement": "The slab's 2 methods with dispersion agree on the sign, and span 0.44 eV, or 11% of r²SCAN+rVV10's value. RPBE, without dispersion, has the same sign as r²SCAN+rVV10.", "zero_point_term_to_add_eV": {"r²SCAN+rVV10": -0.04}}], "rate_constants": {"about": "log₁₀ of rates in s⁻¹ over one saddle at one site, by harmonic transition-state theory. Each takes its method's energies, and r²SCAN+rVV10's quantum vibrations of the atoms that the zero-point terms cover, with those under 50 cm⁻¹ raised to that. The spread is that of the methods with dispersion. It isn't the whole error, since tunnelling, other paths, anharmonic motion and the other atoms' entropy are left out. None is given where a barrier is too low for the theory, or from a molecule that the method binds by under 3kT. They haven't been checked against measurements, and aren't rates of growth or etching.", "tables": [{"of": "From the surface before the step over saddle 1. The products lie above this saddle, so the whole step can be far slower. In RPBE another of the path's rises is larger, so there the step can be slower than this.", "rates": [{"celsius": 25, "log10_per_second": {"r²SCAN+rVV10": 4.5, "rev-vdW-DF2": 6.3, "RPBE": 6.8}, "spread_in_decades": 1.8}, {"celsius": 250, "log10_per_second": {"r²SCAN+rVV10": 8.1, "rev-vdW-DF2": 9.1, "RPBE": 9.5}, "spread_in_decades": 1.0}, {"celsius": 600, "log10_per_second": {"r²SCAN+rVV10": 10.1, "rev-vdW-DF2": 10.7, "RPBE": 10.9}, "spread_in_decades": 0.6}]}, {"of": "Backwards from the path's end over saddle 1. In RPBE another of the path's rises is larger, so there the step can be slower than this.", "rates": [{"celsius": 25, "log10_per_second": {"r²SCAN+rVV10": 5.5, "rev-vdW-DF2": 5.4, "RPBE": 5.3}, "spread_in_decades": 0.1}, {"celsius": 250, "log10_per_second": {"r²SCAN+rVV10": 8.7, "rev-vdW-DF2": 8.6, "RPBE": 8.6}, "spread_in_decades": 0.1}, {"celsius": 600, "log10_per_second": {"r²SCAN+rVV10": 10.4, "rev-vdW-DF2": 10.3, "RPBE": 10.3}, "spread_in_decades": 0.1}]}]}, "notes": ["In the surface after the step the other adsorbed F atoms are in the lowest arrangement that was relaxed for this record, so the energies to the gas include their rearranging.", "A separate search found no form of the adsorbed product that lies more than 0.05 eV below the path's end in r²SCAN+rVV10."], "states": {"about": "All of these are r²SCAN+rVV10's, unless a key names another method. An atom's number is its place in the cell, and a bonded neighbour is any atom within about 1.3 times the sum of the covalent radii, which at a saddle can be a mere contact. Energies count from the surface before the step, with any arriving gas far away. An imaginary wavenumber is from DFT's curvature along a direction that the optimiser's model gave, so its size is a lower limit. Atoms' moments are Hirshfeld's. Where a molecule has no bound empty level, its LUMO is a state of its box. A d band's centre is taken from 10 eV below the Fermi level to 5 eV above. The dipole is the whole cell's, and is positive where its positive end is on top.", "in_order": [{"state": "the surface before the step", "is": "a minimum", "energy_eV": 0.0, "lengths_Å": {"Nb65–F69": 5.07, "Nb49–F69": 4.07, "Nb61–F69": 2.23, "Nb64–F69": 2.27}, "bonded_neighbours_Å": {"Nb49": "11 Nb at 2.63 to 3.30", "Nb61": "F69 2.23, 10 Nb at 2.78 to 3.37", "Nb64": "F69 2.27, 10 Nb at 2.74 to 3.26", "Nb65": "F66 2.01, F67 2.04, F68 2.06, Nb49 2.63, Nb54 2.71, Nb53 2.96, Nb50 2.97", "F69": "Nb60 2.22, Nb61 2.23, Nb64 2.27"}, "bader_charges_e": {"Nb49": -0.15, "Nb61": 0.15, "Nb64": 0.15, "Nb65": 1.2, "F69": -0.8}, "work_function_eV": 4.37, "d_band_centres_from_the_fermi_level_eV": {"Nb49": 0.71, "Nb61": 0.69, "Nb64": 0.76, "Nb65": 0.34}, "dipole_e_Å": 0.24}, {"state": "the path's start", "is": "a minimum", "energy_eV": 0.0, "lengths_Å": {"Nb65–F69": 5.07, "Nb49–F69": 4.07, "Nb61–F69": 2.23, "Nb64–F69": 2.27}}, {"state": "saddle 1", "is": "a saddle", "energy_eV": 0.5, "lengths_Å": {"Nb65–F69": 3.99, "Nb49–F69": 3.08, "Nb61–F69": 2.15, "Nb64–F69": 2.12}, "angles_deg": {"Nb49–F69–Nb65": 42, "Nb61–F69–Nb65": 89, "Nb64–F69–Nb65": 114}, "imaginary_wavenumber_per_cm": 109, "bonded_neighbours_Å": {"Nb49": "11 Nb at 2.66 to 3.31", "Nb61": "F69 2.15, 10 Nb at 2.76 to 3.41", "Nb64": "F69 2.12, 10 Nb at 2.78 to 3.31", "Nb65": "F66 2.01, F67 2.04, F68 2.05, Nb49 2.66, Nb54 2.67, Nb53 2.95, Nb50 2.99", "F69": "Nb64 2.12, Nb61 2.15"}, "bader_charges_e": {"Nb49": -0.05, "Nb61": 0.21, "Nb64": 0.27, "Nb65": 1.22, "F69": -0.79}, "work_function_eV": 4.37, "dipole_e_Å": 0.23, "other_bonds_since_the_reactants": "Nb60–F69 parted"}, {"state": "intermediate 1", "is": "a minimum", "energy_eV": 0.26, "lengths_Å": {"Nb65–F69": 3.39, "Nb49–F69": 2.25, "Nb61–F69": 2.25, "Nb64–F69": 2.23}, "other_bonds_since_the_reactants": "Nb60–F69 parted"}, {"state": "saddle 2", "is": "a saddle", "energy_eV": 0.43, "lengths_Å": {"Nb65–F69": 2.54, "Nb49–F69": 2.2, "Nb61–F69": 2.35, "Nb64–F69": 2.73}, "angles_deg": {"Nb49–F69–Nb65": 65, "Nb61–F69–Nb65": 120, "Nb64–F69–Nb65": 142}, "imaginary_wavenumber_per_cm": 119, "bonded_neighbours_Å": {"Nb49": "F69 2.20, 11 Nb at 2.57 to 3.29", "Nb61": "F69 2.35, 10 Nb at 2.77 to 3.32", "Nb64": "10 Nb at 2.76 to 3.32", "Nb65": "F66 2.02, F68 2.03, F67 2.05, F69 2.54, Nb49 2.57, Nb54 2.75, Nb50 2.96, Nb53 3.01", "F69": "Nb49 2.20, Nb61 2.35, Nb65 2.54"}, "bader_charges_e": {"Nb49": 0.19, "Nb61": 0.09, "Nb64": 0.0, "Nb65": 1.31, "F69": -0.81}, "work_function_eV": 4.36, "dipole_e_Å": 0.24, "other_bonds_since_the_reactants": "Nb60–F69 parted"}, {"state": "the path's end", "is": "a minimum", "energy_eV": 0.05, "lengths_Å": {"Nb65–F69": 2.03, "Nb49–F69": 2.21, "Nb61–F69": 3.68, "Nb64–F69": 3.75}, "bonded_neighbours_Å": {"Nb49": "F69 2.21, 11 Nb at 2.68 to 3.34", "Nb61": "10 Nb at 2.70 to 3.36", "Nb64": "10 Nb at 2.73 to 3.32", "Nb65": "F66 2.01, F69 2.03, F68 2.03, F67 2.03, Nb49 2.68, Nb54 2.68, Nb50 2.99, Nb53 3.00", "F69": "Nb65 2.03, Nb49 2.21"}, "bader_charges_e": {"Nb49": 0.25, "Nb61": -0.14, "Nb64": -0.1, "Nb65": 1.52, "F69": -0.75}, "work_function_eV": 4.41, "dipole_e_Å": 0.2, "other_bonds_since_the_reactants": "Nb60–F69 parted"}, {"state": "the surface after the step", "is": "a minimum", "bonded_neighbours_Å": {"Nb49": "F71 2.21, 10 Nb at 2.76 to 3.36", "Nb61": "F71 2.30, 10 Nb at 2.77 to 3.30", "Nb64": "F71 2.22, 10 Nb at 2.77 to 3.36"}, "bader_charges_e": {"Nb49": 0.17, "Nb61": 0.11, "Nb64": 0.17}, "work_function_eV": 4.5, "dipole_e_Å": 0.14}, {"state": "the leaving gas", "is": "a molecule of NbF₄", "lengths_Å": {"Nb65–F69": 1.86}, "bonded_neighbours_Å": {"Nb65": "F69 1.86, F67 1.86, F68 1.86, F66 1.86", "F69": "Nb65 1.86"}, "bader_charges_e": {"Nb65": 2.58, "F69": -0.64}, "moments_muB": {"molecule": 1.0, "Nb65": 0.86}, "homo_lumo_gap_eV": {"r²SCAN+rVV10": 1.98}}]}, "structures": {"about": "Positions in Å of the reacting groups and the atoms that hold them, with the vacuum along +z. The minima and saddles are r²SCAN+rVV10's. The slab is periodic in its plane, so two bonded atoms may be printed a cell apart.", "the path's start": "Nb49 3.84 5.28 12.72; Nb50 2.87 7.98 13.14; Nb53 6.75 5.35 13.11; Nb54 5.71 7.99 12.95; Nb60 -0.96 2.65 12.97; Nb61 0.99 5.40 12.95; Nb64 1.90 2.68 12.93; Nb65 4.68 6.44 14.92; F66 3.04 7.54 15.29; F67 6.43 5.44 15.22; F68 5.76 8.18 15.12; F69 0.44 3.73 14.32", "saddle 1": "Nb49 3.90 5.29 12.76; Nb50 2.90 7.98 13.12; Nb53 6.76 5.33 13.10; Nb54 5.75 8.01 12.92; Nb60 -1.01 2.66 12.88; Nb61 0.94 5.45 12.93; Nb64 1.85 2.69 12.98; Nb65 4.79 6.53 14.93; F66 3.07 7.50 15.29; F67 6.53 5.50 15.22; F68 5.89 8.26 15.08; F69 1.63 4.16 14.49", "saddle 2": "Nb49 3.85 5.25 12.73; Nb50 2.94 8.04 13.07; Nb53 6.71 5.29 13.14; Nb54 5.71 7.96 12.98; Nb60 -0.97 2.70 12.91; Nb61 0.94 5.41 12.93; Nb64 1.84 2.71 12.97; Nb65 4.55 6.39 14.93; F66 2.88 7.49 15.18; F67 6.32 5.40 15.24; F68 5.71 8.04 15.17; F69 2.59 4.84 14.49", "the path's end": "Nb49 3.86 5.28 12.94; Nb50 2.99 7.98 13.16; Nb53 6.81 5.35 13.11; Nb54 5.77 8.03 12.94; Nb60 -1.00 2.68 12.90; Nb61 0.96 5.40 12.84; Nb64 1.78 2.70 12.84; Nb65 4.88 6.61 15.03; F66 3.16 7.62 15.32; F67 6.55 5.47 15.23; F68 5.98 8.31 15.14; F69 3.81 4.88 15.11"}, "notes_on_the_results": {"doubts": ["Another form of this site rearranged as DFT relaxed it, and ended 0.29 eV below the one from which the first paths were sought."]}, "run_times": ["search for an adatom's site with the learned potential PET-MAD and D3(BJ), 2 runs (72 atoms): 465 to 500 s each on 16 vCPUs (AMD EPYC).", "r²SCAN+rVV10 relaxation, with the learned potential PET-MAD choosing the steps, 14 runs (67 to 72 atoms): 176 to 798 s each on 16 vCPUs (AMD EPYC, AMD EPYC 9755, Intel Xeon).", "r²SCAN+rVV10 single point, with a search for lower electronic states, 20 runs (67 to 72 atoms): 784 to 2,665 s each on 16 vCPUs (AMD EPYC, AMD EPYC 9755, Intel Xeon, Intel Xeon 6975P-C).", "r²SCAN+rVV10 relaxations of a molecule in the DFT code, from several shapes and spins (5 atoms): 522 s on 8 vCPUs (AMD EPYC).", "starts for a second search with the learned potential PET-MAD and D3(BJ), 2 runs (72 atoms): 189 to 456 s each on 8 vCPUs (AMD EPYC, Intel Xeon).", "searches for saddles and their ends with a learned potential, and not DFT, 7 runs (72 atoms): 37 to 100 s each on one shared H100.", "single points on a second search's paths with the learned potential PET-MAD and D3(BJ), 2 runs (72 atoms): 77 to 164 s each on 4 vCPUs (AMD EPYC, Intel Xeon).", "search for the step's paths with the learned potential PET-MAD and D3(BJ), 2 runs (72 atoms): 1,734 to 3,812 s each on 16 vCPUs (AMD EPYC).", "r²SCAN+rVV10 search for saddles and their ends in the DFT code, with the learned potential PET-MAD choosing the steps, 2 runs (72 atoms): 4,019 to 4,901 s each on 16 vCPUs (AMD EPYC, AMD EPYC 9755).", "relaxations with the learned potential PET-MAD and D3(BJ) (67 atoms): 256 s on 8 vCPUs (AMD EPYC).", "r²SCAN+rVV10 relaxation of a molecule in the DFT code, with the learned potential PET-MAD choosing the steps, 2 runs (5 atoms): 63 to 64 s each on 8 vCPUs (AMD EPYC, Intel Xeon).", "r²SCAN+rVV10 single point of a molecule in the DFT code, with a search for lower electronic states, 2 runs (5 atoms): 42 to 63 s each on 8 vCPUs (AMD EPYC).", "rev-vdW-DF2 single point of a molecule in the DFT code, with a search for lower electronic states (5 atoms): 46 s on 8 vCPUs (AMD EPYC).", "RPBE single point of a molecule in the DFT code, with a search for lower electronic states (5 atoms): 27 s on 8 vCPUs (AMD EPYC).", "rev-vdW-DF2 single point, with a search for lower electronic states, 2 runs (72 atoms): 480 to 594 s each on 16 vCPUs (AMD EPYC 9755, Intel Xeon 6975P-C).", "RPBE single point, with a search for lower electronic states, 2 runs (72 atoms): 1,123 to 1,159 s each on 16 vCPUs (AMD EPYC 9755).", "rev-vdW-DF2 single points on 3 structures in the DFT code, with a search for lower electronic states (72 atoms): 1,300 s on 16 vCPUs (AMD EPYC).", "RPBE single points on 3 structures in the DFT code, with a search for lower electronic states (72 atoms): 1,187 s on 16 vCPUs (Intel Xeon).", "r²SCAN+rVV10 force constants by finite differences in the DFT code, 7 runs (67 to 72 atoms): 795 to 3,913 s each on 16 vCPUs (AMD EPYC, AMD EPYC 9755, Intel Xeon 6975P-C).", "r²SCAN+rVV10 force constants by finite differences in the DFT code (5 atoms): 333 s on 8 vCPUs (AMD EPYC).", "search for paths from an adatom's other sides with the learned potential PET-MAD and D3(BJ) (72 atoms): 1,471 s on 16 vCPUs (Intel Xeon).", "relaxations with a learned potential, and not DFT (72 atoms): 1 s on one shared H100.", "r²SCAN+rVV10 rough relaxation of a proposed saddle across its mode in the DFT code, with the learned potential PET-MAD choosing the steps, 2 runs (72 atoms): 178 to 207 s each on 16 vCPUs (AMD EPYC 9755).", "r²SCAN+rVV10 rough relaxation of a proposed minimum in the DFT code, with the learned potential PET-MAD choosing the steps (72 atoms): 217 s on 16 vCPUs (AMD EPYC 9755).", "rev-vdW-DF2 single points on 4 structures in the DFT code, with a search for lower electronic states (72 atoms): 2,885 s on 16 vCPUs (AMD EPYC 9755).", "RPBE single points on 4 structures in the DFT code, with a search for lower electronic states (72 atoms): 2,562 s on 16 vCPUs (AMD EPYC 9755)."]}